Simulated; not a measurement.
{"formula": "Ba2PtAu", "space_group": "Fm-3m", "property": "Bader charges", "method": {"name": "r²SCAN, with Bader's analysis of the density", "program": "our DFT code", "known_error": "In our tests on over 100 crystals, our DFT code's and VASP's mean charges of an element differed by 0.01 e in the median, and by about 0.3 e at most, in perchlorates, where our DFT code's match a calculation with all the electrons."}, "notes": ["A Bader charge is not an oxidation state: in a salt it's usually smaller, and in an alloy it also counts how the atoms share the space.", "Our own script averages the atoms' charges, and gives any maximum of the density on a bond between two like atoms of a non-metal or metalloid to those atoms.", "Electrons between the atoms, as in an electride, count as an atom's unless the density has a maximum there.", "The values leave out spin–orbit coupling."], "caution": "The crystal's structure or ground state is in some doubt; see the notes after the results.", "structure": {"cell": {"a": 7.795}, "sites": [["Ba", "8c", 0.25, 0.25, 0.25], ["Pt", "4a", 0, 0, 0], ["Au", "4b", 0.5, 0.5, 0.5]], "relaxed_in": "r²SCAN", "starting_structure": "a calculated one from the Alexandria database"}, "values": {"mean_charges_e": {"Ba": 1.24, "Pt": -1.44, "Au": -1.04}, "mean_basin_volumes_Å3": {"Ba": 25.7, "Pt": 34.6, "Au": 32.4}}, "ground_state": {"method": "r²SCAN", "program": "our DFT code", "energy_above_hull_meV_per_atom": 43, "magnetic_order": "none"}, "notes_on_the_results": {"notes": ["The remaining notes are on the crystal's structure and ground state.", "Another structure of this formula, one from the Materials Project in space group Pmc2_1, lies 34 meV per atom below the crystal."]}, "run_times": {"this_property": ["Our DFT code, r²SCAN single point with Bader charges (4 atoms, 12×12×12 k-mesh): 13 s on 4 vCPUs (Intel Xeon)."]}}